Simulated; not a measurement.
{"formula": "Cu6Zn3Sn3Se4S8", "space_group": "Cm", "property": "point defect", "of": {"defect": "Mg on Cu's site", "site": ["Cu", "4b", 0.3354, 0.2361, 0.6698]}, "method": {"name": "HSE06 supercell at one k-point, with the atoms held where r²SCAN left them after a search in PBEsol, and corrected for its size", "program": "VASP 6.6.1, with our DFT code for the band gap and the permittivities, and pydefect 0.10.1 for the correction"}, "notes": ["Charges from +1 to −1 were calculated, in a supercell of 96 atoms whose images lie 11.0 Å apart. There, at one mean-value k-point, away from Γ, VASP relaxed twelve defect structures with PBEsol, and then, with r²SCAN, the best at each charge that the defect held. A relaxation stops, often at its first step in the second functional, once it is predicted to gain under 4 meV more in the first or 8 meV in the second, and that gain is counted. One that runs out of steps may have up to 50 meV left. The size correction (after Kumagai and Oba) uses a static permittivity of 10.9 to 12.0 by axis, from our DFT code's perturbation theory with r²SCAN. That functional gives this crystal a direct gap of only 0.19 eV, so the permittivity is a rough one, from a coarse k-mesh that avoids the points of high symmetry. Of three sites it is on the one that is lowest at a charge of +1, by 0.02 and 0.06 eV in PBEsol. Its other charges were started only there, and on another site its levels may differ.", "A shallow level's depth isn't the hybrid's own, since the model takes its mass and permittivity from the study in r²SCAN.", "The remaining notes are on the crystal's structure and ground state.", "r²SCAN puts Cu's and Ag's filled d levels too high, so such a compound's gap is typically 0.6 to 1.1 eV too narrow, and can close."], "caution": "Some of these results are doubtful; see the notes after them.", "structure": {"cell": {"a": 7.799, "b": 7.742, "c": 17.033, "beta": 103.3}, "sites": [["Cu", "4b", 0, 0.2345, 0], ["Cu", "4b", 0.1628, 0.2498, 0.3289], ["Cu", "4b", 0.3354, 0.2361, 0.6698], ["Zn", "2a", 0.1785, 0, 0.8422], ["Zn", "2a", 0.507, 0, 0.5133], ["Zn", "2a", 0.8412, 0, 0.1723], ["Sn", "2a", 0.0023, 0, 0.5086], ["Sn", "2a", 0.3323, 0, 0.1702], ["Sn", "2a", 0.6662, 0, 0.8401], ["Se", "2a", 0.2189, 0, 0.4168], ["Se", "2a", 0.5495, 0, 0.0791], ["Se", "2a", 0.695, 0, 0.4161], ["Se", "2a", 0.8852, 0, 0.7499], ["S", "2a", 0.0335, 0, 0.084], ["S", "2a", 0.3686, 0, 0.7529], ["S", "4b", 0.0493, 0.2551, 0.5973], ["S", "4b", 0.2141, 0.2437, 0.9275], ["S", "4b", 0.3772, 0.2565, 0.2578]], "relaxed_in": "r²SCAN", "starting_structure": "a calculated one from the Materials Project"}, "values": {"host_band_gap_eV": 0.93, "stable_charges": [1, 0], "transition_levels": [{"charges": "+1/0", "above_valence_band_eV": 0.92, "below_conduction_band_eV": 0.01, "kind": "shallow donor"}]}, "ground_state": {"method": "r²SCAN", "program": "our DFT code", "energy_above_hull_meV_per_atom": 18, "magnetic_order": "none"}, "notes_on_the_results": {"notes": ["VASP then ran HSE06 on two of the defect's structures and on the perfect cell, with the atoms held. Those are the states that were stable in r²SCAN or might become so, and the hybrid hasn't tested any other charge. The valence-band top is the perfect cell's highest level, moved by r²SCAN's step from its k-point to the true top, and the gap of 0.9 eV is HSE06's by our DFT code. These values leave out spin–orbit coupling, which hardly changes the ground state's gap.", "As the Fermi level rises through the gap, the defect's charge goes from +1 to 0. (+1/0) is shallow: no deeper state of its electron was found, and a hydrogen-like model with a calculated band mass of 0.12 free-electron masses binds it by roughly 0.012 eV. No negative state was found to be stable in the gap.", "Counting from the valence-band top, the study from r²SCAN's energies, in the same gap, has (+1/0) shallow, about 0.012 eV from the conduction-band bottom by a hydrogen-like model.", "At a charge of +1, it has 3 S at 2.42 Å and 1 Se at 2.50 Å, where Cu had 3 S at 2.29 Å and 1 Se at 2.44 Å.", "In HSE06 some of the charge is in a band at a charge of 0, so that state is left out.", "At a charge of −1 the extra electrons spread widely from each of the search's usual starting structures that settled in PBEsol, whose conduction band lies too low. So four distorted starting structures were relaxed again at a k-point where that band lies 0.34 eV higher. None gave a settled structure with those electrons localised in the gap. A DX centre isn't ruled out.", "These further numbers aren't settled. A state at a charge of 0 isn't counted, since some of the charge is in a band. If it is counted, then by HSE06's own states, at +1 and 0, (+1/0) lies 0.58 eV inside the conduction band. The energy of so spread an electron depends on the cell. At its one k-point, the perfect crystal's lowest empty level lies 0.65 eV above the conduction-band bottom, and the electron gains up to 0.07 eV by exchange with itself.", "With so narrow a gap in r²SCAN the bands are far from parabolic, so the band mass is rough, and so is a shallow level's depth. Only the nearest neighbours are listed, so longer bonds may be left out.", "The remaining notes are on the crystal's structure and ground state.", "The ground state's band edges weren't searched for again with spin–orbit coupling, so its gap with that may be too wide."], "on_the_method": {"known_error": "Twenty donors' levels were 0.13 eV from measured ones on average, but the eight deeper than 0.1 eV were 0.3 off and the worst 1.2."}}, "run_times": {"this_property": ["Our DFT code, r²SCAN single point (24 atoms, 24 k-points): 33 s on 4 vCPUs (AMD EPYC).", "Our DFT code, HSE06 single point with band energies, 2 runs (24 atoms, 48 k-points): 6.8 min (bands at 1 k-point) and 8.6 min (bands at 5 k-points) on 32 vCPUs (AMD EPYC).", "Our DFT code, HSE06 single point (24 atoms, 48 k-points): 6.0 min on 32 vCPUs (AMD EPYC).", "Our DFT code, r²SCAN single point with band energies (24 atoms, 48 k-points, bands at 4 k-points): 16 s on 16 vCPUs (AMD EPYC).", "Our DFT code, r²SCAN DFPT permittivity and Born charges with their ground state (24 atoms, 18 k-points): 13 min on 16 vCPUs (AMD EPYC).", "Our DFT code, r²SCAN DFPT Γ-point phonons with their ground state (24 atoms, 18 k-points): 2.9 h on 16 vCPUs (AMD EPYC).", "pydefect, finite-size charge corrections, 15 runs: 2 to 4 s each on 4 vCPUs, summing to 45 s.", "Its runs, timed or not, include those on the perfect crystal, and the semilocal search for the defect's structures."]}}